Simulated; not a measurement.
{"formula": "CuAlSe2", "space_group": "I-42d", "property": "infrared spectrum", "method": {"name": "r²SCAN, from the harmonic vibrations at Γ and the Born charges", "program": "dft", "known_error": "In our tests of r²SCAN on 200 measured infrared and Raman lines of 41 crystals, half of the frequencies were within 1.6% and nine in ten within 7%, soft ones worst, but no intensity was compared with a measurement."}, "notes": ["By symmetry, the optical modes are A1 + 3B1, seen in Raman spectra alone; 3B2 + 6E, seen in both Raman and infrared spectra; and 2A2, seen in neither.", "The lines are at their harmonic, transverse frequencies. Stability away from Γ wasn't calculated. Only some are described one by one, mostly the strongest. Intensities are areas, averaged over directions and for a mole of the formula as it's written. A relative one has the largest as 100, and is null where symmetry forbids the line. Brackets give the direction of the field that is absorbed. Only the main shares of the kinetic energy are given. A line with no motion named may still stretch bonds.", "The remaining notes are on the crystal's structure and ground state.", "r²SCAN puts Cu's and Ag's filled d levels too high, so such a compound's gap is typically 0.6 to 1.1 eV too narrow, and can close."], "values": {"infrared_active_lines": 9, "strongest_line_cm-1": 359, "its_intensity_km_per_mol": 403, "total_intensity_km_per_mol": 966, "highest_polar_longitudinal_frequency_cm-1": 388, "lines": [{"frequency_cm-1": 65, "symmetry": "E (⊥ c)", "relative_intensity": 0, "raman_active": true, "kinetic_energy": "Cu 59%, Se 38%"}, {"frequency_cm-1": 162, "symmetry": "E (⊥ c)", "relative_intensity": 4, "raman_active": true, "kinetic_energy": "Cu 49%, Se 44%", "motion": "stretches Cu–Se"}, {"frequency_cm-1": 188, "symmetry": "E (⊥ c)", "relative_intensity": 5, "raman_active": true, "kinetic_energy": "Se 63%, Cu 36%", "motion": "stretches Cu–Se"}, {"frequency_cm-1": 190, "symmetry": "B2 (∥ c)", "relative_intensity": 7, "raman_active": true, "kinetic_energy": "Se 66%, Cu 32%", "motion": "stretches Cu–Se"}, {"frequency_cm-1": 335, "symmetry": "B2 (∥ c)", "relative_intensity": 78, "raman_active": true, "kinetic_energy": "Al 71%, Se 29%", "motion": "stretches Al–Se"}, {"frequency_cm-1": 338, "symmetry": "E (⊥ c)", "relative_intensity": 45, "raman_active": true, "kinetic_energy": "Al 76%, Se 24%", "motion": "stretches Al–Se"}, {"frequency_cm-1": 359, "symmetry": "E (⊥ c)", "relative_intensity": 100, "raman_active": true, "kinetic_energy": "Al 86%", "motion": "stretches Al–Se"}, {"frequency_cm-1": 367, "symmetry": "B1", "relative_intensity": null, "raman_active": true, "kinetic_energy": "Al 89%", "motion": "stretches Al–Se"}], "all_absorbing_lines_cm-1": [65, 91, 112, 162, 188, 190, 335, 338, 359], "their_relative_intensities": [0, 0, 1, 4, 5, 7, 78, 45, 100]}, "structure": {"cell": {"a": 5.595, "c": 11.046}, "sites": [["Cu", "4a", 0, 0, 0], ["Al", "4b", 0, 0, 0.5], ["Se", "8d", 0.2526, 0.25, 0.125]], "relaxed_in": "r²SCAN", "starting_structure": "a measured one from the Crystallography Open Database"}, "ground_state": {"method": "r²SCAN", "program": "dft", "energy_above_hull_meV_per_atom": 0, "magnetic_order": "none"}, "notes_on_the_results": {"notes": ["The Born charges, as means over directions and each element's atoms, are 0.82 for Cu, 2.55 for Al and −1.69 for Se."]}, "run_times": {"this_property": ["r²SCAN DFPT Γ-point phonons, permittivity and Born charges with their ground state (8 atoms, 5×5×5 k-mesh, 6×6×6 k-mesh for the field's response in a reduced basis): 4.8 min on 16 vCPUs (Intel Xeon)."]}}